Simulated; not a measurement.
{"fragment": "Ti(N(CH3)2)Cl2", "formula": "TiC2H6NCl2", "face": "C54-TiSi₂(111)", "about": "Part of a network of reactions for the thermal atomic layer deposition of TiSi2 on itself. The slab was cut from the crystal at rev-vdW-DF2's lattice (a = 4.805, b = 8.267, c = 8.541 Å), and is 6.9 Å thick, with its lowest 42% of atoms held and Si outermost. In rev-vdW-DF2 it had the lowest surface energy of 26 endings of 9 low-index faces that aren't polar, each in its smallest cell, at chemical potentials midway between those of the film's equilibria with its two neighbouring solids. In rev-vdW-DF2's tests of this slab with Cl, CO and an adatom, a finer k-mesh than the energies' moved an energy of adsorption by up to 0.01 eV (1.1%), a wider cell (where the site was the same) by 0.006 eV (0.5%), and more held layers by 0.04 eV (3.5%), where the percentages are of those energies' mean size. The film is taken to be this form of the crystal, though it may grow in another, or be amorphous.", "method": "Plane-wave PAW DFT. rev-vdW-DF2 made the structures and vibrations, from starts that learned potentials proposed, and r²SCAN+rVV10, optB88-vdW and RPBE are single points on those structures. optB88-vdW is close kin to rev-vdW-DF2, so their agreement shows little, and RPBE has no dispersion, so it binds large fragments too weakly. A star marks what is adsorbed. Each fragment is alone in its cell on a clean face, where a film that grows is crowded and rough. Energies are electronic, with no zero-point energy unless they say so. The slab is Ti24Si48, with its lowest 30 atoms held, in a cell of 1.36 nm² by 25 Å, with a dipole correction. Its k-mesh is 2×2 shifted for structures and 3×3 for energies, which are extrapolated from a Gaussian smearing of 0.2 eV. Each energy had a search for lower electronic states. rev-vdW-DF2's also tested for a magnet, and the other methods have spin only where it found one. Free molecules and solids were relaxed in rev-vdW-DF2 too, in cells and meshes of their own, and each method has one cutoff for them and the slab. Atoms count as bonded within 1.22 times the sum of their covalent radii plus 0.1 Å, and hollows of different stacking aren't told apart. Wavenumbers are with the slab held still, so by the reduced mass the stretch of a bond to one of its atoms is too low, by up to about half where that atom is much the lighter.", "search": "The learned potential PET-MAD relaxed 112 starts, which were made by docking it at random sites. It then tried 96 changes to the lowest. Another learned potential relaxed 144 more starts. DFT relaxed 5 of the proposed structures.", "known_errors": ["Against 9 binding energies of H, O and small molecules on Ru, Rh and Ir, derived from measurements, the mean absolute error was 0.33 eV (29% of the mean size) in rev-vdW-DF2, 0.49 (43%) in r²SCAN+rVV10, 0.33 (29%) in optB88-vdW and 0.29 (25%) in RPBE. In rev-vdW-DF2, all of them were too strong. RPBE's error is mostly that of NH₃ and two alkanes, which it binds too weakly or not at all. In rev-vdW-DF2, 7 differences between them of over 0.2 eV (0.61 on average) were 25% off, and 100% had the right sign. So rev-vdW-DF2 missed our pass mark (0.2 eV and 25%, with differences under 50% off and 85% right in sign). Trends between faces are barely tested. No measured case had a halogen, a precursor or a large ligand, or was on Mo or a compound.", "In all 26 whole reactions that were checked against tabulated enthalpies (of metal halides, carbonyls and RuO₄), all four methods put the way from the gaseous precursor to the film too far uphill, by a mean 1.6 to 1.9 eV a molecule (47% to 57% of the mean size). Their spread doesn't show this error, and how it's shared among the steps is unknown.", "A random 75 early fragments were searched again, about three times as hard and from another seed. In rev-vdW-DF2 that found a state over 0.1 eV lower (3% of a mean formation energy) in 6 of them, by at most 0.8 eV. The larger ones among them had had about 50 to 65 starts on PET-MAD, where later ones have 112."], "formation_energy_eV": {"reaction": "Ti(solid) + 2 CH4(g) + NH3(g) + 2 HCl(g) → Ti(N(CH3)2)Cl2* + 3.5 H2(g)", "rev-vdW-DF2": -2.69, "r²SCAN+rVV10": -2.7, "optB88-vdW": -2.97, "RPBE": -1.05, "range": "1.92 eV, 82% of their mean size (0.28 eV without RPBE)", "signs": "agree"}, "in_rev-vdW-DF2": {"bonded": "Ti to 2 Si and 1 Ti; N to 1 Si", "bonds_to_the_slab_Å": {"Ti1–Ti(s)": [2.71], "Ti1–Si(s)": [2.83, 2.9], "N6–Si(s)": [1.91]}, "own_bonds_Å": {"Ti1–N6": 2.1, "C2–N6": 1.49, "N6–C7": 1.49, "Ti1–Cl11": 2.23, "Ti1–Cl12": 2.23}, "bader_charge_e": -0.26, "bader_charges_e": {"Ti1": 1.54, "C2": 0.28, "N6": -1.36, "C7": 0.29, "Cl11": -0.58, "Cl12": -0.58}, "work_function_eV": {"clean": 4.68, "with_it": 4.45}, "d_band_centre_of_the_bonded_atoms_when_clean_eV": 1.13, "largest_move_of_a_slab_atom_Å": 0.25, "poses_and_their_eV_above_it_on_the_structures_mesh": [["Ti to 2 Si and 1 Ti; N to 1 Si", 0.0], ["Ti to 4 Si and 1 Ti; N to 1 Si; Cl to 1 Ti", 0.12], ["Ti to 4 Si and 2 Ti; N to 1 Si; Cl to 1 Ti", 0.34]], "structure_Å": "Ti1 0.00 0.00 1.68; C2 2.58 1.30 2.52; H3 2.52 0.94 3.56; H4 3.25 2.19 2.48; H5 3.03 0.52 1.90; N6 1.23 1.66 2.02; C7 0.67 2.78 2.83; H8 -0.30 3.09 2.41; H9 0.52 2.45 3.87; H10 1.36 3.63 2.81; Cl11 0.93 -1.77 2.67; Cl12 -1.91 0.59 2.67; Ti(s) -0.09 0.06 -1.03; Si(s) 1.21 2.05 0.15; Si(s) -1.73 -1.60 -0.01"}, "run_times": ["a search for a fragment's poses with the learned potential PET-MAD (84 atoms): 584 s on 16 vCPUs (AMD EPYC).", "relaxations with a learned potential, and not DFT (84 atoms): 21 s on one shared H100.", "rev-vdW-DF2 relaxation of a slab, 6 runs (72 to 84 atoms): 25 to 461 s each on 16 vCPUs (AMD EPYC).", "rev-vdW-DF2 single point on a slab, with a search for lower electronic states, 3 runs (72 to 84 atoms): 14 to 352 s each on 16 vCPUs (AMD EPYC).", "r²SCAN+rVV10 single point on a slab, with a search for lower electronic states, 2 runs (72 to 84 atoms): 85 to 174 s each on 16 vCPUs (AMD EPYC).", "optB88-vdW single point on a slab, with a search for lower electronic states, 2 runs (72 to 84 atoms): 27 to 60 s each on 16 vCPUs (AMD EPYC).", "RPBE single point on a slab, with a search for lower electronic states, 2 runs (72 to 84 atoms): 19 to 52 s each on 16 vCPUs (AMD EPYC).", "rev-vdW-DF2 force constants of an adsorbate by finite differences in the DFT code, 2 runs (84 atoms): 539 to 749 s each on 16 vCPUs (AMD EPYC)."]}